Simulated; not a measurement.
{"formula": "CaIn2ZrO6", "space_group": "R3", "property": "band gap", "method": {"name": "HSE06, without phonons or spin–orbit coupling, but for the values that name the coupling", "program": "dft"}, "notes": ["HSE06's band edges were sought on its k-mesh, at points where the ground state's bands lie at or near their edges, and where its own levels pointed to a narrower gap. So a place that symmetry doesn't fix is usually taken from those bands, and is only rough.", "Coordinates of k are in the reciprocal axes of the conventional cell."], "structure": {"cell": {"a": 5.564, "c": 14.743}, "sites": [["Ca", "3a", 0, 0, 0], ["In", "3a", 0, 0, 0.2178], ["In", "3a", 0, 0, 0.7195], ["Zr", "3a", 0, 0, 0.5087], ["O", "9b", 0.0051, 0.3155, 0.1171], ["O", "9b", 0.0658, 0.6928, 0.2772]], "relaxed_in": "r²SCAN", "starting_structure": "a calculated one from the Alexandria database"}, "values": {"band_gap_eV": 4.27, "gap_type": "indirect", "valence_top_at": "near k = (0.08, −0.04, 0.55)", "conduction_bottom_at": "Γ", "least_direct_gap_eV": 4.3, "least_direct_gap_at": "Γ", "band_gap_with_spin_orbit_eV": 4.27}, "ground_state": {"method": "r²SCAN", "program": "dft", "energy_above_hull_meV_per_atom": 62, "band_gap_eV": 3.35, "magnetic_order": "none"}, "notes_on_the_results": {"notes": ["At their nearest, the two edges' k-points lie 0.25 Å⁻¹ apart.", "Spin–orbit coupling doesn't change the gap in r²SCAN on this structure, and so is taken not to change HSE06's."], "on_the_method": {"known_error": "In our tests on crystals other than halides to which it gave 4 to 6 eV, HSE06 missed 14 measured band gaps by 0.4 eV on average, nearly always too narrow, and 28 edges of absorption by as much, either way."}}, "run_times": {"this_property": ["HSE06 single point with band energies (10 atoms, 50 k-points, bands at 4 k-points): 18 s on 16 vCPUs (AMD EPYC).", "r²SCAN+SOC single point with band energies (10 atoms, 4×4×4 k-mesh, with a search for the band edges over many further k-points): 18 s on 16 vCPUs (AMD EPYC).", "Together these used 9.6 vCPU-minutes.", "Of these, the runs added for a study of the band edges with spin–orbit coupling (methods run: r²SCAN+SOC) used 4.8 vCPU-minutes.", "A calculation may also rest on runs that weren't added for it."]}}